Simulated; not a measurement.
{"film": "hydrogenated amorphous silicon nitride (SiN:H) with 20% H", "guest": "Sc", "method": "Plane-wave PAW DFT in our DFT code, at Γ, in fixed periodic cells with one added atom of the guest. Many starts were proposed by a learned potential, and r²SCAN found every structure here, with a cutoff of 330 eV, coarse grids and a held total spin. Energies are single points at those structures, with a free spin and the program's search for lower electronic states, in r²SCAN, r²SCAN+rVV10 and PBEsol at 570 eV, and in HSE06 and DD-PBE0 at 510 eV. (The cutoffs are smooth, and the program's warnings quote their upper ends, 10% higher.) Another method may prefer another site, spin or path than r²SCAN's. DD-PBE0 is PBE0 with 1/ε∞ of exact exchange, here 0.28. A full shell with a wide gap was tested for a magnetic state only in r²SCAN. There is no spin–orbit coupling, and no thermal or zero-point term. A cell's highest filled and lowest empty Kohn–Sham levels are given where they lie at the guest, shifted for its images, which can put them outside the gap.", "cells": "The film is modelled by 5 periodic cells, with no surface, which were chosen from 12 for a low energy and a wide gap. Each was built from chosen groups, with no dangling bond, by Wooten, Winer and Weaire's bond switching on our own rough springs, at a chosen 2.5 g/cm³, so its chemistry is assumed, and a deposited film has more defects. The learned potential PET-MAD-S 1.6 then relaxed each, with or without a brief anneal, and kept whichever of 40 or more local disturbances lowered it, and r²SCAN+rVV10 relaxed it to zero stress. This record uses 4 of them. Once relaxed, the fourth has one twofold N.", "check_against_measurements": "We found no measured energy of solution or charge level to check these against. Ten ions' bonds in silica, two silicate glasses and As₂Se₃ were a mean of 3.7% from those in X-ray absorption, and mostly too long, which missed our mark of 3%. The measured ions have compensating charges nearby, which these lack, and six are in a glass of another composition.", "known_errors": "Cells scatter by a median 0.14 eV, and in 10 trials another seed's first search moved the stablest energy by a mean of 0.15 eV (each about 6% of a typical one), and at worst by 0.65 eV. In cells four times as large, 9 energies at charge +1 moved by a mean of 0.02 eV (about 1%), 16 at +2 by 0.10 eV (2%), and 10 at higher charges by 0.25 eV (5%), and at worst by 0.53 eV. About a tenth of charged sites have a potential that is centred away from the guest, and can be further off. VASP's r²SCAN, at the same structures, differed from 21 energies of solution by a mean of 0.04 eV (1.5%). A search twice as hard found a site over 0.1 eV lower for 16 of 81 charges, and ended that much higher for 3. Real films have rarer and deeper sites, and other defects, than a few small cells do, and their density may differ.", "film_alone": {"atoms_in_a_cell": {"Si": 44, "N": 62, "H": 26}, "density_g_per_cm3": 2.55, "r²SCAN_permittivity_at_Γ_as_a_median_of_three_cells": {"static": 6.71, "optical": 3.53}, "gap_at_Γ_eV": {"r²SCAN": 4.3, "r²SCAN+rVV10": 4.19, "PBEsol": 3.71, "HSE06": 5.17, "DD-PBE0": 6.19}, "flaws_summed_over_these_cells": {"N with 4 bonds": 1, "N with 2 bonds": 1}}, "definitions": "An energy of solution is that of moving one atom from its own crystal (hcp Sc, relaxed in each semilocal method on a dense mesh), or from the vacuum, to the lowest site found in a cell. Any electrons go to or from the middle of that method's gap. A real contact sets another Fermi level, and each eV higher adds the charge × 1 eV, so a negative energy needn't mean that the metal dissolves. A charge is the whole cell's, and needn't be the guest's oxidation state. Its images are corrected by Kumagai and Oba's scheme. Charges from 0 to +3 were tried. A learned potential relaxed over 100 starts in a cell, in its voids and its bonds, and at each charge r²SCAN relaxed the lowest few and some others. In cell 2 r²SCAN also started from low sites found there for Hf. In cell 3 r²SCAN also started from low sites found there for Zr. The guest replaces no atom, so a slow reaction with the film could end lower. A charge has values only if r²SCAN leaves no loose electron, hole or spin in the film in at least half of the cells, though the film's own bonds may take up or give a pair of electrons. A level under 0 or over the gap lies in a band. Two of the film's atoms count as bonded up to 0.33 Å over their covalent radii's sum, unless both are Si, Ge, B or P and they share two or more N, O or C neighbours. A bond is listed as broken or made only if their distance also changes by over 0.5 Å, and a metal's contacts with metals, Si or Ge aren't listed.", "stablest_charge_at_mid-gap": {"r²SCAN": "+1", "r²SCAN+rVV10": "+1", "PBEsol": "+1", "HSE06": "+1", "DD-PBE0": "+1"}, "its_mean_energy_of_solution_eV": {"from_its_crystal": {"r²SCAN": -2.08, "r²SCAN+rVV10": -2.3, "PBEsol": -1.94}, "from_the_free_atom": {"r²SCAN": -6.09, "r²SCAN+rVV10": -6.49, "PBEsol": -6.47, "HSE06": -5.69, "DD-PBE0": -5.71}}, "references'_moments_μB": {"the_free_atom": 1.0, "an_atom_of_its_crystal": {"r²SCAN": 0.7, "r²SCAN+rVV10": 0.7, "PBEsol": 0.0}}, "mean_charge_levels_over_the_valence_edge_eV": {"r²SCAN": {"+3/+1": 0.7, "+1/0": 2.99}, "r²SCAN+rVV10": {"+3/+1": 0.71, "+1/0": 2.98}, "PBEsol": {"+3/+1": 0.62, "+1/0": 2.81}, "HSE06": {"+3/+1": 1.39, "+1/0": 3.68}, "DD-PBE0": {"+3/+1": 1.93, "+1/0": 4.23}}, "methods_agree_on": {"the_stablest_charge": true, "the_sign_from_its_crystal": true, "the_sign_from_the_free_atom": true}, "by_charge": {"0": {"mean_from_its_crystal_eV": {"r²SCAN": -1.24, "r²SCAN+rVV10": -1.42, "PBEsol": -0.98}, "mean_from_the_free_atom_eV": {"r²SCAN": -5.25, "r²SCAN+rVV10": -5.61, "PBEsol": -5.51, "HSE06": -4.59, "DD-PBE0": -4.57}, "r²SCAN_lowest_sites": {"cell 1": {"from_its_crystal_eV": -1.33, "film's_bonds_changed": {"broken": {"Si–N": 1, "N–H": 1}, "made": {"Si–H": 1}}, "neighbours_Å": "N 2.11, H 2.25, N 2.35, N 2.39, N 2.45, N 2.70, N 2.90", "guest's_Bader_charge_e": 1.58, "cell's_moment_μB": 1.0, "guest's_Hirshfeld_moment_μB": 0.6, "highest_filled_level": {"over_the_film's_valence_edge_eV": 2.6, "share_on_the_guest": 0.51}, "lowest_empty_level": {"over_the_film's_valence_edge_eV": 3.85, "share_on_the_guest": 0.66}, "atoms_within_3.6_Å_of_the_guest_xyz": "N 1.63 -1.25 -0.51; H -1.94 0.16 -1.14; N -0.46 -2.15 0.83; N -0.25 1.85 1.50; N 1.84 1.60 -0.21; N -2.35 0.80 -0.42; N -0.41 2.29 -1.36; Si 0.51 2.68 0.12; Si 0.76 -2.66 -0.38; N 1.01 -0.55 2.66; Si -0.35 -1.59 2.49; Si 0.75 1.17 2.82; N -1.75 -0.51 2.59; Si -2.10 2.44 -0.85; H -0.08 -2.96 -1.56; H 1.79 0.79 -2.74; Si 3.26 -1.04 -0.15; H -1.48 -1.35 -2.83; Si 2.76 1.20 -1.73; Si 2.96 1.55 1.14"}, "cell 2": {"from_its_crystal_eV": -0.81, "film's_bonds_changed": {"broken": {"N–H": 1}, "made": {"Si–H": 1}}, "neighbours_Å": "H 1.96, N 2.22, N 2.27, N 2.43, N 2.57, N 2.63, N 2.92", "guest's_Bader_charge_e": 1.75, "cell's_moment_μB": 1.0, "guest's_Hirshfeld_moment_μB": 0.45, "highest_filled_level": {"over_the_film's_valence_edge_eV": 2.53, "share_on_the_guest": 0.41}, "lowest_empty_level": {"over_the_film's_valence_edge_eV": 4.15, "share_on_the_guest": 0.68}, "atoms_within_3.6_Å_of_the_guest_xyz": "H 0.45 0.41 1.87; N 1.21 0.62 -1.76; N 0.74 2.12 0.28; N 1.94 -1.46 0.00; N -2.24 -1.05 0.67; N -2.17 0.31 -1.45; H 2.57 -0.73 -0.31; Si 1.10 -2.22 -1.42; N -2.26 1.50 1.09; Si 1.43 1.72 1.99; Si 1.44 2.24 -1.41; H -1.99 0.48 -2.44; Si -2.59 1.76 -0.60; Si -2.76 -1.27 -0.99; Si 0.82 -0.06 -3.24; Si -2.91 0.09 1.82; N 0.24 -1.66 -3.01; Si -0.39 3.45 0.37; N -1.51 3.06 -0.87; N -0.91 -2.16 2.67; N 0.29 -3.51 -0.58"}, "cell 3": {"from_its_crystal_eV": -1.68, "film's_bonds_changed": {"broken": {"Si–N": 2, "Si–H": 1, "N–H": 3}, "made": {"Si–N": 2, "Si–H": 1, "N–H": 2}}, "neighbours_Å": "H 1.87, N 2.08, N 2.28, N 2.36, N 2.46, N 2.59", "guest's_Bader_charge_e": 1.93, "cell's_moment_μB": 1.0, "guest's_Hirshfeld_moment_μB": 0.06, "highest_filled_level": {"over_the_film's_valence_edge_eV": 2.42, "share_on_the_guest": 0.04}, "lowest_empty_level": {"over_the_film's_valence_edge_eV": 3.69, "share_on_the_guest": 0.59}, "atoms_within_3.6_Å_of_the_guest_xyz": "H 0.01 -1.56 1.04; N -1.12 1.66 0.55; N 1.20 1.70 -0.94; N 0.99 0.47 2.09; N 1.27 -0.60 -2.02; H 1.62 -0.33 1.93; N -0.97 -1.95 -1.40; H -0.69 -2.55 -0.62; Si 1.02 1.08 -2.53; Si -0.22 3.07 -0.01; Si -1.93 1.57 2.05; Si 0.21 -1.77 -2.69; Si 2.83 1.51 -0.43; N 3.24 -0.16 -0.09; Si -0.07 -0.21 3.36; N -1.74 0.00 2.90; N -0.59 1.39 -3.08; Si 2.97 -0.91 -1.61; H 0.07 -3.07 1.71"}, "cell 4": {"from_its_crystal_eV": -1.13, "film's_bonds_changed": {"broken": {"Si–H": 1, "Si–N": 2, "N–H": 2}, "made": {"Si–N": 1, "Si–Si": 1, "N–H": 1, "H–H": 1}}, "neighbours_Å": "N 2.15, N 2.17, N 2.41, N 2.43, H 2.60", "cell's_moment_μB": 1.0, "guest's_Hirshfeld_moment_μB": 0.69, "highest_filled_level": {"over_the_film's_valence_edge_eV": 3.46, "share_on_the_guest": 0.64}, "atoms_within_3.6_Å_of_the_guest_xyz": "N 0.26 0.64 2.04; N 1.46 -1.55 -0.37; N 1.76 0.74 -1.47; N -1.89 -1.14 -1.01; H -2.14 -1.25 -0.02; H 0.40 2.28 -1.19; H 1.22 0.94 -2.30; Si 2.57 -0.78 -1.34; H 2.33 1.55 -1.27; N -1.37 2.68 0.95; Si -0.78 1.95 2.39; H 0.20 -1.00 -3.14; Si 0.59 -0.49 3.29; H 2.55 -0.28 2.26; N -3.21 0.61 1.03; Si 1.89 -2.97 0.40; Si -3.17 -0.05 -1.62"}}}, "+1": {"mean_from_its_crystal_eV": {"r²SCAN": -2.08, "r²SCAN+rVV10": -2.3, "PBEsol": -1.94}, "mean_from_the_free_atom_eV": {"r²SCAN": -6.09, "r²SCAN+rVV10": -6.49, "PBEsol": -6.47, "HSE06": -5.69, "DD-PBE0": -5.71}, "r²SCAN_lowest_sites": {"cell 1": {"from_its_crystal_eV": -2.13, "charge_correction_in_that_eV": 0.33, "film's_bonds_changed": {"broken": {"Si–N": 1, "N–H": 1}, "made": {"Si–H": 1}}, "neighbours_Å": "N 2.02, N 2.19, N 2.28, N 2.58, N 2.62, N 2.78, N 2.88, N 2.96", "guest's_Bader_charge_e": 1.98, "cell's_moment_μB": 0, "lowest_empty_level": {"over_the_film's_valence_edge_eV": 2.5, "share_on_the_guest": 0.76}, "atoms_within_3.6_Å_of_the_guest_xyz": "N -1.76 0.72 -0.67; N 0.30 1.80 1.21; N 0.06 -2.20 0.59; N -1.18 -0.51 2.23; N 2.11 -1.28 -0.89; N 0.13 2.25 -1.63; Si 0.21 -1.65 2.27; Si 1.08 2.63 -0.18; N 1.54 -0.57 2.37; N 2.43 1.61 -0.51; Si -1.56 2.36 -1.11; H 2.11 -1.13 -1.89; Si 1.23 -2.74 -0.62; Si 1.31 1.14 2.57; H 0.41 -2.93 -1.83; Si -3.45 0.45 -0.55; Si -1.13 2.89 1.73; Si -2.78 -1.30 1.80"}, "cell 2": {"from_its_crystal_eV": -1.6, "charge_correction_in_that_eV": 0.28, "film's_bonds_changed": {"broken": {"N–H": 1}, "made": {"Si–H": 1}}, "neighbours_Å": "H 1.91, N 2.13, N 2.18, N 2.53, N 2.55, N 2.60, N 2.86", "guest's_Bader_charge_e": 1.97, "cell's_moment_μB": 0, "lowest_empty_level": {"over_the_film's_valence_edge_eV": 2.95, "share_on_the_guest": 0.71}, "atoms_within_3.6_Å_of_the_guest_xyz": "H 0.46 0.27 1.83; N 1.20 0.55 -1.67; N 0.74 2.02 0.34; N 1.92 -1.63 -0.16; N -2.12 0.20 -1.40; N -2.22 -1.17 0.70; H 2.54 -0.89 -0.47; N -2.23 1.38 1.14; Si 1.45 2.18 -1.36; Si 1.46 1.64 2.03; H -1.96 0.38 -2.39; Si -2.58 1.65 -0.55; Si -2.74 -1.38 -0.95; Si 1.28 -2.59 -1.53; Si 0.87 -0.16 -3.15; N 0.31 -1.77 -2.79; Si -0.40 3.35 0.43; N -1.50 2.95 -0.82; Si -2.90 -0.03 1.87"}, "cell 3": {"from_its_crystal_eV": -2.54, "charge_correction_in_that_eV": 0.28, "film's_bonds_changed": {"broken": {"Si–N": 2, "Si–H": 1, "N–H": 3}, "made": {"Si–N": 2, "Si–H": 1, "N–H": 2}}, "neighbours_Å": "H 1.85, N 2.10, N 2.37, N 2.38, N 2.38, N 2.52", "guest's_Bader_charge_e": 1.96, "cell's_moment_μB": 0, "lowest_empty_level": {"over_the_film's_valence_edge_eV": 2.9, "share_on_the_guest": 0.64}, "atoms_within_3.6_Å_of_the_guest_xyz": "H 0.00 -1.50 1.08; N -1.17 1.67 0.49; N 1.01 0.55 2.07; N 1.10 1.92 -0.87; N 1.25 -0.44 -1.98; H 1.62 -0.27 1.91; N -0.94 -1.87 -1.41; H -0.66 -2.53 -0.68; Si 0.99 1.24 -2.52; Si -0.36 3.03 -0.17; Si 0.23 -1.65 -2.72; N 3.21 -0.04 -0.08; Si -1.95 1.63 2.01; Si 2.80 1.64 -0.40; Si -0.05 -0.12 3.34; N -1.73 0.08 2.87; Si 2.97 -0.80 -1.61; N -0.61 1.49 -3.11; H 0.07 -3.07 1.71"}, "cell 4": {"from_its_crystal_eV": -2.05, "charge_correction_in_that_eV": 0.32, "film's_bonds_changed": {"broken": {"Si–H": 1, "Si–N": 2, "N–H": 2}, "made": {"Si–N": 1, "Si–Si": 1, "N–H": 1, "H–H": 1}}, "neighbours_Å": "N 2.04, N 2.06, N 2.28, N 2.44", "cell's_moment_μB": 0, "lowest_empty_level": {"over_the_film's_valence_edge_eV": 2.61, "share_on_the_guest": 0.74}, "atoms_within_3.6_Å_of_the_guest_xyz": "N 1.36 -1.49 -0.30; N 0.13 0.56 1.98; N 1.61 0.75 -1.44; N -1.95 -1.11 -0.97; H -2.27 -1.22 0.01; H 0.33 2.35 -1.20; H 1.12 0.94 -2.31; Si 2.49 -0.76 -1.33; H 2.18 1.55 -1.22; N -1.41 2.64 0.91; Si -0.88 1.93 2.38; H 0.13 -1.04 -3.22; Si 0.50 -0.51 3.31; H 2.49 -0.25 2.31; Si 1.79 -2.97 0.43; N -3.30 0.63 1.03"}}}, "+2": {"mean_from_its_crystal_eV": {"r²SCAN": 0.04, "r²SCAN+rVV10": -0.23, "PBEsol": 0.04}, "mean_from_the_free_atom_eV": {"r²SCAN": -3.97, "r²SCAN+rVV10": -4.42, "PBEsol": -4.5, "HSE06": -3.89, "DD-PBE0": -3.96}, "r²SCAN_lowest_sites": {"cell 1": {"from_its_crystal_eV": 0.43, "charge_correction_in_that_eV": 1.02, "film's_bonds_changed": {"broken": {"Si–N": 1}, "made": {"Si–N": 1}}, "neighbours_Å": "N 2.13, N 2.14, N 2.14, N 2.18, N 2.46, N 2.73", "guest's_Bader_charge_e": 1.97, "cell's_moment_μB": 1.0, "guest's_Hirshfeld_moment_μB": 0.02, "highest_filled_level": {"over_the_film's_valence_edge_eV": -0.47, "share_on_the_guest": 0.02}, "lowest_empty_level": {"over_the_film's_valence_edge_eV": 1.64, "share_on_the_guest": 0.13}, "atoms_within_3.6_Å_of_the_guest_xyz": "N 0.09 2.12 0.11; N -1.64 -0.27 -1.34; N 1.67 -1.27 0.41; N -1.33 -1.12 1.32; H 1.10 -2.11 0.54; N 1.02 0.82 2.08; N 1.29 1.27 -2.04; H 2.09 1.23 -1.38; Si -2.46 -1.33 0.03; Si 1.59 2.16 1.09; Si 1.91 -0.68 2.13; Si -2.15 1.40 -1.62; Si -1.50 2.60 0.85; Si 0.51 2.78 -1.54; N -2.78 1.78 -0.04; H -0.70 -2.82 -1.59; Si 2.79 -1.63 -0.91; Si -0.87 -1.41 3.01; N 1.96 -1.41 -2.48; N -1.42 2.07 2.48; Si -1.66 -1.19 -2.89; N 0.89 -1.81 2.92; N 3.10 1.75 0.14; N -1.12 2.65 -2.10"}, "cell 2": {"from_its_crystal_eV": 0.13, "charge_correction_in_that_eV": 1.04, "film's_bonds_changed": "none", "neighbours_Å": "N 2.36, N 2.44, N 2.49, N 2.67, N 2.83, N 2.86", "guest's_Bader_charge_e": 1.63, "cell's_moment_μB": 1.0, "guest's_Hirshfeld_moment_μB": 0.76, "highest_filled_level": {"over_the_film's_valence_edge_eV": 1.46, "share_on_the_guest": 0.75}, "lowest_empty_level": {"over_the_film's_valence_edge_eV": 2.86, "share_on_the_guest": 0.72}, "atoms_within_3.6_Å_of_the_guest_xyz": "N 0.73 2.24 0.00; N -2.24 -0.93 0.33; N 1.96 -1.44 -0.54; N 1.38 0.81 -2.14; N -2.14 0.44 -1.79; N -2.23 1.62 0.76; H 2.65 -0.74 -0.79; N 2.36 0.60 1.84; Si 1.59 2.14 1.57; N -0.85 -1.95 2.28; H 2.35 0.53 -2.01; Si -2.72 -1.13 -1.34; Si 1.27 -2.34 -1.93; Si -2.93 0.22 1.48; Si -2.56 1.87 -0.94; Si 1.43 2.50 -1.72; H 3.17 0.66 1.20; H -1.97 0.61 -2.78; Si -2.25 -2.40 1.25; N 0.33 -3.42 -0.95; N 0.33 -1.53 -3.23; H 0.60 2.36 2.64"}, "cell 3": {"from_its_crystal_eV": -0.57, "charge_correction_in_that_eV": 0.73, "film's_bonds_changed": {"broken": {"Si–N": 4}, "made": {"Si–N": 4}}, "neighbours_Å": "N 2.08, N 2.14, N 2.46, N 2.53, N 2.65, Si 3.03", "guest's_Bader_charge_e": 1.7, "cell's_moment_μB": 1.0, "guest's_Hirshfeld_moment_μB": 0.51, "highest_filled_level": {"over_the_film's_valence_edge_eV": 1.22, "share_on_the_guest": 0.47}, "atoms_within_3.6_Å_of_the_guest_xyz": "N -1.40 0.98 -1.20; N 1.51 1.44 -0.51; N 1.58 0.13 1.88; N 1.53 -2.01 0.16; N -2.31 -1.29 -0.03; Si 2.62 0.87 0.61; Si -2.79 0.35 -0.47; H -0.79 2.58 1.11; H -1.10 -0.14 -2.82; Si -1.75 1.69 1.81; N -0.51 -2.49 -1.69; Si 1.98 -1.56 1.89; Si 0.24 -3.15 -0.25; H -1.17 0.95 2.93; N -0.69 -3.01 1.23; Si 2.79 -1.64 -1.05; Si -1.14 2.29 -2.27; Si 1.35 3.03 -1.04; N -3.16 1.06 1.04; Si -2.30 -2.23 1.43; Si -2.24 -2.36 -1.41"}, "cell 4": {"from_its_crystal_eV": 0.18, "charge_correction_in_that_eV": 1.02, "film's_bonds_changed": "none", "neighbours_Å": "H 1.99, N 2.23, N 2.24, N 2.29, N 2.33", "guest's_Bader_charge_e": 1.59, "cell's_moment_μB": 1.0, "guest's_Hirshfeld_moment_μB": 0.67, "highest_filled_level": {"over_the_film's_valence_edge_eV": 1.29, "share_on_the_guest": 0.63}, "lowest_empty_level": {"over_the_film's_valence_edge_eV": 2.5, "share_on_the_guest": 0.65}, "atoms_within_3.6_Å_of_the_guest_xyz": "H 0.73 -0.61 -1.74; N 1.28 1.83 0.05; N 0.47 0.53 2.12; N 0.71 -1.96 0.96; N -1.71 -1.35 0.84; H -2.48 -1.31 0.17; Si 0.80 -1.14 2.49; H 1.63 -2.28 0.70; Si 1.93 1.46 1.64; Si -0.77 -2.79 0.62; H -0.97 2.64 1.24; Si 0.14 3.10 0.44; Si 2.16 -0.98 -2.11; N -0.93 -3.13 -1.11; Si 1.51 2.75 -1.54; Si -0.82 1.18 3.22; N 3.32 0.03 -1.38"}}}, "+3": {"mean_from_its_crystal_eV": {"r²SCAN": 0.81, "r²SCAN+rVV10": 0.48, "PBEsol": 0.53}, "mean_from_the_free_atom_eV": {"r²SCAN": -3.2, "r²SCAN+rVV10": -3.72, "PBEsol": -4.01, "HSE06": -3.3, "DD-PBE0": -3.37}, "r²SCAN_lowest_sites": {"cell 1": {"from_its_crystal_eV": 1.19, "charge_correction_in_that_eV": 2.23, "film's_bonds_changed": {"broken": {"N–H": 1}, "made": {"N–H": 1}}, "neighbours_Å": "N 2.02, N 2.19, N 2.31, N 2.66, N 2.69, N 2.75, N 2.84, N 2.88", "guest's_Bader_charge_e": 1.99, "cell's_moment_μB": 0, "lowest_empty_level": {"over_the_film's_valence_edge_eV": 1.59, "share_on_the_guest": 0.72}, "atoms_within_3.6_Å_of_the_guest_xyz": "N -1.78 0.70 -0.66; N 0.22 1.78 1.25; N 0.08 -2.20 0.69; N 2.16 -1.35 -0.78; N -1.27 -0.52 2.31; N 0.08 2.24 -1.60; Si 1.02 2.60 -0.14; N 2.34 1.54 -0.45; Si 0.09 -1.63 2.38; N 1.44 -0.56 2.44; Si -1.62 2.35 -1.08; Si 1.23 1.16 2.61; Si 1.71 -2.61 0.27; H 2.08 -1.59 -1.76; H -0.80 -1.40 -3.12; Si -3.47 0.42 -0.53; Si -1.21 2.87 1.76"}, "cell 2": {"from_its_crystal_eV": 0.7, "charge_correction_in_that_eV": 2.01, "film's_bonds_changed": {"broken": {"Si–N": 1}, "made": {"Si–N": 1}}, "neighbours_Å": "N 2.09, N 2.36, N 2.44, N 2.52, N 2.56, N 2.83", "guest's_Bader_charge_e": 2.06, "cell's_moment_μB": 0, "lowest_empty_level": {"over_the_film's_valence_edge_eV": 1.14, "share_on_the_guest": 0.79}, "atoms_within_3.6_Å_of_the_guest_xyz": "N 0.46 2.03 -0.19; N -2.13 -0.90 -0.52; N -0.77 -1.87 1.37; N 1.74 -1.32 -1.25; N 2.20 0.56 1.18; H 0.51 1.12 -2.45; H 2.31 -0.52 -1.55; N -2.32 1.62 -0.12; H 2.85 0.53 0.38; Si 1.61 2.25 1.06; Si -3.00 0.20 0.60; N -2.33 0.20 2.22; Si -2.24 -2.40 0.36; N 2.07 -2.15 1.48; Si -1.47 -1.16 2.82; N 1.34 0.94 -3.02; Si 0.57 -2.93 1.86; Si -0.37 3.47 -0.72; N -2.27 0.45 -2.74"}, "cell 3": {"from_its_crystal_eV": 0.25, "charge_correction_in_that_eV": 2.14, "film's_bonds_changed": {"broken": {"Si–N": 1}, "made": {"Si–N": 2}}, "neighbours_Å": "N 2.09, N 2.29, N 2.31, N 2.42, N 2.60, N 2.61", "guest's_Bader_charge_e": 1.99, "cell's_moment_μB": 0, "lowest_empty_level": {"over_the_film's_valence_edge_eV": 1.36, "share_on_the_guest": 0.75}, "atoms_within_3.6_Å_of_the_guest_xyz": "N 1.80 -0.76 0.72; N -0.51 -1.48 1.67; N 0.39 2.11 0.85; N 1.16 -1.26 -1.71; N -2.36 0.30 1.06; N -1.50 1.95 -0.88; H 0.58 -2.09 -1.81; Si 1.25 -1.67 2.02; Si -1.48 -0.22 2.53; H -1.77 -0.07 -2.40; Si 2.52 -1.51 -0.61; Si -0.17 2.97 -0.53; H 0.12 0.46 -3.11; N -0.31 0.95 3.01; N -2.43 -2.13 -0.36; Si -1.35 -2.81 0.91; Si -2.57 1.94 0.55; Si 1.98 2.37 1.45; Si -2.01 1.40 -2.46; Si 1.26 -0.41 -3.23; N 1.00 2.87 -1.78; Si -3.46 -0.90 0.38"}, "cell 4": {"charge_correction_in_that_eV": 2.17, "film's_bonds_changed": "none", "neighbours_Å": "N 2.25, N 2.29, N 2.29, N 2.41, N 2.55, N 2.86, N 2.93, N 2.95", "guest's_Bader_charge_e": 2.05, "cell's_moment_μB": 0, "lowest_empty_level": {"over_the_film's_valence_edge_eV": 0.86, "share_on_the_guest": 0.81}, "atoms_within_3.6_Å_of_the_guest_xyz": "N -2.02 -0.73 -0.67; N 0.98 1.44 1.49; N 0.00 2.19 -0.69; N 0.06 -2.26 -0.83; N 2.54 -0.02 -0.14; H -2.12 -0.09 -1.47; H 0.28 2.25 -1.68; N 1.59 -1.98 1.32; N 0.30 -0.55 -2.86; N -1.35 -2.20 1.43; Si 0.18 -2.84 0.82; Si 2.60 0.76 1.47; Si 1.45 2.73 0.19; Si -1.59 -2.33 -1.40; Si 1.03 -2.12 -2.31; Si 2.92 -1.76 0.06; Si -1.34 3.24 -0.53"}}}}, "doubts": ["Some of these results are doubtful; see the notes after them."], "notes_on_the_results": {"doubts": ["At charge 0 in cell 4, the guest binds to or undoes a flaw of the cell's own (N with 2 bonds), which may hold some of the charge, and may be rarer in a real film.", "At charge +1 in cell 4, the guest binds to or undoes a flaw of the cell's own (N with 2 bonds), which may hold some of the charge, and may be rarer in a real film.", "At charge +2 in cell 4, the guest binds to or undoes a flaw of the cell's own (N with 2 bonds), which may hold some of the charge, and may be rarer in a real film."]}, "run_times": ["the guest's starting places, by geometry alone, 4 runs: 14 to 15 s each on 4 vCPUs (AMD EPYC, Intel Xeon).", "relaxations with a learned potential, and not DFT, 32 runs (133 atoms): 7 to 84 s each on one shared H100.", "relaxations at each charge, in r²SCAN at the searches' cutoff, in our DFT code, 4 runs (133 atoms): 105 to 120 s each on one H200.", "single points in r²SCAN, then r²SCAN+rVV10, then PBEsol, with the search for lower states, in our DFT code, 20 runs (132 to 133 atoms): 40 to 538 s each on 8 vCPUs (AMD EPYC, AMD EPYC 9755, Intel Xeon).", "single points in HSE06, then DD-PBE0, with the search for lower states, in our DFT code, 4 runs (132 atoms): 13 to 18 s each on one H200.", "relaxations of the film with the guest taken out, in r²SCAN at the searches' cutoff, in our DFT code, 7 runs (132 atoms): 180 to 817 s each on 4 vCPUs (AMD EPYC 9755, Intel Xeon).", "single points in r²SCAN, with the search for lower states, in our DFT code, 7 runs (132 atoms): 37 to 673 s each on 8 vCPUs (AMD EPYC, AMD EPYC 9755, Intel Xeon).", "single points in HSE06, then DD-PBE0, with the search for lower states, in our DFT code, 16 runs (133 atoms): 14 to 38 s each on one H100.", "relaxations at each charge, in r²SCAN at the searches' cutoff, in our DFT code, 12 runs (133 atoms): 34 to 1,965 s each on 4 vCPUs (AMD EPYC 9755, Intel Xeon).", "the free atom in r²SCAN, in our DFT code (1 atoms): 70 s on 8 vCPUs (AMD EPYC).", "the free atom in r²SCAN+rVV10, in our DFT code (1 atoms): 98 s on 8 vCPUs (AMD EPYC).", "the free atom in PBEsol, in our DFT code (1 atoms): 54 s on 8 vCPUs (AMD EPYC).", "the free atom in HSE06, in our DFT code (1 atoms): 101 s on 8 vCPUs (AMD EPYC).", "the free atom in DD-PBE0, in our DFT code (1 atoms): 143 s on 8 vCPUs (AMD EPYC).", "the guest's own crystal, relaxed in r²SCAN, in our DFT code (2 atoms): 36 s on 8 vCPUs (AMD EPYC).", "the guest's own crystal, relaxed in r²SCAN+rVV10, in our DFT code (2 atoms): 35 s on 8 vCPUs (AMD EPYC).", "the guest's own crystal, relaxed in PBEsol, in our DFT code (2 atoms): 18 s on 8 vCPUs (AMD EPYC)."]}